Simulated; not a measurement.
{"formula": "Sc2SnSe4", "space_group": "Fd-3m", "property": "refractive index and optical absorption", "method": {"name": "r²SCAN+rVV10 by independent particles, moved to HSE06's gap, without excitons, local fields, phonons or spin–orbit coupling", "program": "dft", "known_error": "In our tests on 54 crystals with direct gaps over 1.2 eV, it missed the refractive index measured below the gap by 3% on average, while Abbe numbers were about a quarter too high, and absorption near the edge was often only half the measured."}, "notes": ["The onsets share the error of HSE06's gap. In our tests on 150 semiconductors to which it gave 1 to 4 eV, HSE06 missed the measured gap by 0.3 eV on average, and was up to about 1 eV too narrow in ionic ones.", "Coordinates of k are in the reciprocal axes of the conventional cell."], "caution": "Some of these results are doubtful; see the notes after them.", "values": {"refractive_index_at_long_wavelengths": 3.38, "electronic_permittivity": 11.4, "refractive_index_at_589_nm": 2.79, "abbe_number": null, "onset_of_direct_absorption_at_1_per_μm_eV": 1.33, "onset_above_band_gap_eV": 0.19, "onset_of_direct_absorption_at_10_per_μm_eV": 1.33, "direct_absorption_at_589_nm_per_μm": 29, "efficiency_of_an_ideal_solar_cell_0.5_μm_thick_by_direct_absorption_percent": 27.4}, "structure": {"origin_choice": 2, "cell": {"a": 11.507}, "sites": [["Sc", "16c", 0, 0, 0], ["Sn", "8b", 0.375, 0.375, 0.375], ["Se", "32e", 0.2356, 0.2356, 0.2356]], "relaxed_in": "r²SCAN+rVV10", "starting_structure": "a calculated one from the Open Quantum Materials Database"}, "ground_state": {"method": "r²SCAN+rVV10", "program": "dft", "energy_above_hull_meV_per_atom": 103, "magnetic_order": "none"}, "notes_on_the_results": {"notes": ["Every transition is moved up by 0.36 eV, which makes the least direct gap 1.33 eV, as in HSE06. The band gap in HSE06 is 1.14 eV, and without phonons nothing is absorbed between the two.", "The transition across r²SCAN+rVV10's least direct gap, at a point near k = (1, 0.44, 0.06), is allowed: its Kane energy 2|p|²/m is 1.59 eV, as a mean over polarisations. That is summed over the 2 transitions within about 0.03 eV of the lowest. Another strong transition lies only 0.07 eV higher, and isn't counted.", "Up to 8 eV, the mean ε₂, smoothed by 0.1 eV, has peaks of 14 at 1.5 eV, 8.9 at 3.8 eV and 11 at 5.4 eV.", "Light of 589 nm lies above the direct gap, so the index there is the real part of a complex one, which we haven't tested and which can change fast with the wavelength. The index doesn't rise from 656 nm to 486, where it is 3.18 and 2.75, so it has no Abbe number.", "Sunlight (AM1.5G) offers 42.9 mA/cm² above the band gap of 1.14 eV, of which a film 500 nm thick on a mirror, with no reflection at its front, absorbs 35.3 by direct transitions. With only the radiative loss of a perfect absorber with that gap, a film's efficiency would be 27.4%.", "Spin–orbit coupling, which is left out, narrows the least direct gap by 0.10 eV, and may move the onsets by as much.", "The remaining notes are on the crystal's structure and ground state.", "Another structure of this formula, one built by analogy in space group Pnma, lies 71 meV per atom below the crystal.", "At its size, the gap in r²SCAN+rVV10 is typically 20 to 40% too narrow, by our tests, and can be under half the real one."]}, "run_times": {"this_property": ["HSE06 single point with band energies (14 atoms, 4×4×4 k-mesh, bands at 2 k-points): 50 s on 16 vCPUs (Intel Xeon).", "r²SCAN+rVV10 single point with independent-particle optics (14 atoms, 5×5×5 k-mesh, 189 bands, k·p interpolation between the k-points): 31 s on 4 vCPUs (AMD EPYC).", "r²SCAN+rVV10 single point with independent-particle optics (14 atoms, 5×5×5 k-mesh, 1 k-point for the optics, 42 empty bands): 19 s on 4 vCPUs (AMD EPYC).", "Together these used 17 vCPU-minutes."]}}